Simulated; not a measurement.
{"formula": "Sr2VH6", "space_group": "Fm-3m", "property": "orbital make-up of the electronic states", "method": {"name": "r²SCAN, with Löwdin's projections of the states", "program": "our DFT code", "known_error": "In our tests on 61 crystals, our DFT code and VASP agreed within 0.05 eV on a centre and 1 point on a share nine times in ten, but another choice of orbitals often changes a share by 10 to 60% of itself, and typically moves a centre by 0.1 eV, or by 0.3 for an early metal's d and 0.7 for a metal's p."}, "notes": ["Our DFT code projects the states on free atoms' orbitals, made orthogonal by Löwdin's method, and our own script averages over energy, so counts and shares are approximate.", "A shell's centre is the mean energy of the middle 80% of its filled states, over all its element's atoms, and its marks are the means around their 10% and 90% points. Its count includes its share of the bonds, so a formally empty shell has one too.", "Energies are from the valence-band top, and states are counted down to −12 eV, or −17 for V 3d. A shell may have gaps between its marks, so its centre is a mean and needn't be a level. Weight in a distant band can pull a mark far out, and the centre too.", "The shares of the highest filled and the lowest empty state are means over any states that are degenerate with them. Those within 0.3 eV can differ, since a flatter band nearby can outweigh that state.", "The rest of the states lies in shells that aren't named, such as most elements' outer s, or in no orbital, as between the atoms. Most metals' empty p shells aren't projected on, so their neighbours' counts and shares take in part of that weight.", "The empty d shell of Sr is projected on for the shares, and not for the counts.", "The d shell of Sr is wide enough to take in part of the neighbours' states, so its weight in the filled states can be too high.", "The remaining notes are on the crystal's structure and ground state.", "r²SCAN can choose the wrong magnetic order, or give one to a crystal that really has none."], "caution": "The crystal's structure or ground state is in some doubt; see the notes after the results.", "values": {"filled_shells": {"V 3d": {"electrons_per_atom": 4.0, "centre_eV": -0.81, "lower_mark_eV": -3.1, "upper_mark_eV": 0.0}, "H 1s": {"electrons_per_atom": 1.5, "centre_eV": -3.05, "lower_mark_eV": -4.7, "upper_mark_eV": -2.3}}, "shares_within_0.3_eV_of_the_valence_band_top_percent": {"V 3d": 89, "Sr 4d": 7, "H 1s": 1, "the rest": 3}, "shares_within_0.3_eV_of_the_conduction_band_bottom_percent": {"V 3d": 48, "Sr 4d": 39, "H 1s": 2, "the rest": 11}, "shares_of_the_highest_filled_state_percent": {"V 3d": 94, "Sr 4d": 3, "H 1s": 1, "the rest": 2}, "shares_of_the_lowest_empty_state_percent": {"V 3d": 46, "Sr 4d": 43, "the rest": 11}}, "structure": {"cell": {"a": 7.684}, "sites": [["Sr", "8c", 0.25, 0.25, 0.25], ["V", "4a", 0, 0, 0], ["H", "24e", 0.2366, 0, 0]], "relaxed_in": "r²SCAN", "starting_structure": "a calculated one from the Alexandria database"}, "ground_state": {"method": "r²SCAN", "program": "our DFT code", "energy_above_hull_meV_per_atom": 0, "magnetic_order": "antiferromagnetic"}, "notes_on_the_results": {"notes": ["The remaining notes are on the crystal's structure and ground state.", "Without a U, the gap in r²SCAN of a compound with moments on an open d shell can be several times too narrow."]}, "run_times": {"this_property": ["Our DFT code, r²SCAN single point with density of states, 2 runs (18 atoms, 100 k-points, 800-point k-mesh for the density of states, spin-polarised): 13 to 20 s each on 16 vCPUs (Intel Xeon).", "Of these, the runs added for the analysis of the shells (methods run: r²SCAN) used 3.5 vCPU-minutes.", "Of these, the runs added for the analysis of the band edges (methods run: r²SCAN) used 5.3 vCPU-minutes.", "A calculation may also rest on runs that weren't added for it."]}}